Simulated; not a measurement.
{"formula": "CuRe2(NH3)4O8", "space_group": "P-1", "property": "relaxed structure and formation energy", "method": {"name": "r²SCAN+U+rVV10 (U = 3 eV on Cu)", "program": "dft", "known_error": "On molecular and organic crystals with hydrogen in our tests, none with a Hubbard U, it put 14 formation energies 0.1 eV per atom below their measured enthalpies, and made volumes 5% too small, on average. Its competing phases and elements may have used any of our builds. Put on one zero, their energies agreed within 0.13 meV per atom in nine of ten, but about one magnetic run in fifty ended in another state."}, "notes": ["The values with spin–orbit coupling rest on a further run, with no atom moved and the spins started along c. All the others leave it out.", "The hull is built from a list of measured and predicted phases of these elements, in the same method. Most of those were relaxed by a learned potential and then loosely by DFT, which in a few left the potential's cell as it was.", "The energies of the metals with a U, and of O₂, F₂ and Cl₂, each have a shift that is fitted to measured formation enthalpies.", "The formation energy leaves out zero-point energy, which matters with so much hydrogen, and in our tests those of compounds rich in N–H bonds lay 0.06 to 0.19 eV per atom below their measured enthalpies.", "A label such as O1 counts that element's sites, in the structure's order.", "Our list of phases has no other structure of this formula, so none was compared.", "In our tests on ten oxides and oxychlorides of divalent Cu, the gap in r²SCAN with a U missed measured ones by 0.4 eV on average, and was from 1.0 too narrow to 0.4 too wide.", "r²SCAN+U+rVV10 can choose the wrong magnetic order, or give one to a crystal that really has none."], "caution": "Some of these results are doubtful; see the notes after them.", "values": {"formation_energy_eV_per_atom": -0.959, "energy_above_hull_meV_per_atom": 8, "band_gap_eV": 2.4, "gap_is_direct": false, "least_direct_gap_eV": 2.93, "density_g_per_cm3": 3.82, "volume_Å3_per_atom": 10.16, "magnetic_order": "ferromagnetic", "kind_of_order_is_decided_in_this_method": false, "net_moment_μB_per_formula_unit": 1.0, "formation_energy_with_spin_orbit_eV_per_atom": -0.954, "band_gap_with_spin_orbit_eV": 2.39, "dimensions_of_bonding": 0, "is_polar": false, "nearest_neighbours_Å": {"N–H": 1.02, "Re–O": 1.72, "Cu–N": 2.03}, "neighbours": {"Cu": "4 N at 2.03 Å and 2 O at 2.47 Å [CuN₄O₂ octahedron, uneven bonds, angles 86 to 94°]", "Re": "4 O (1 at 1.72, 2 at 1.73 and 1 at 1.74 Å) [ReO₄ tetrahedron]", "O1, O3 and O4": "1 Re at 1.72 to 1.74 Å", "O2": "1 Re at 1.73 Å and 1 Cu at 2.47 Å (Re–O–Cu 129°)", "N1 and N2": "3 H at 1.02 Å and 1 Cu at 2.03 Å", "H1, H2, H4, H5 and H6": "1 N at 1.02 Å, facing 1 O at 2.04 to 2.10 Å (N–H···O 148 to 176°)", "H3": "1 N at 1.02 Å, facing 1 O at 2.34 Å (N–H···O 129°)"}, "shortest_distances_of_other_pairs_Å": {"Cu–Re": 3.81}, "lowest_mixture_of_other_formulas": [{"formula": "NH4ReO4", "space_group": "I4_1/a", "share_of_atoms": 0.648, "formation_energy_eV_per_atom": -1.206, "structure_is_from": "the Materials Project"}, {"formula": "NH3·H2O", "space_group": "Pbca", "share_of_atoms": 0.259, "formation_energy_eV_per_atom": -0.682}, {"formula": "CuReN2", "space_group": "P6_3/mmc", "share_of_atoms": 0.037, "formation_energy_eV_per_atom": -0.229, "structure_is_from": "our own calculations"}, {"formula": "Cu", "share_of_atoms": 0.028}, {"formula": "N2", "share_of_atoms": 0.028}], "energy_above_that_mixture_meV_per_atom": 8}, "structure": {"cell": {"a": 6.455, "b": 6.686, "c": 7.318, "alpha": 67.25, "beta": 80.09, "gamma": 70.66}, "sites": [["Cu", "1a", 0, 0, 0], ["Re", "2i", 0.4089, 0.648, 0.7176], ["O", "2i", 0.2262, 0.8438, 0.5417], ["O", "2i", 0.3081, 0.6903, 0.9395], ["O", "2i", 0.3342, 0.3108, 0.3481], ["O", "2i", 0.4185, 0.3779, 0.7351], ["N", "2i", 0.0293, 0.228, 0.7248], ["N", "2i", 0.226, 0.0748, 0.103], ["H", "2i", 0.0016, 0.1796, 0.6175], ["H", "2i", 0.0874, 0.6217, 0.2853], ["H", "2i", 0.171, 0.1339, 0.2168], ["H", "2i", 0.177, 0.2612, 0.6885], ["H", "2i", 0.2962, 0.1877, 0.9956], ["H", "2i", 0.3473, 0.9272, 0.1598]], "relaxed_in": "r²SCAN+U+rVV10 (U = 3 eV on Cu)", "before_relaxation": {"source": "a calculated one from the Open Quantum Materials Database", "space_group": "P-1", "cell": {"a": 6.331, "b": 6.587, "c": 7.322, "alpha": 67.26, "beta": 80.13, "gamma": 70.64}, "sites": [["Cu", "1a", 0, 0, 0], ["Re", "2i", 0.4104, 0.6461, 0.7173], ["O", "2i", 0.2222, 0.8441, 0.5373], ["O", "2i", 0.3067, 0.6961, 0.9393], ["O", "2i", 0.3228, 0.3151, 0.3504], ["O", "2i", 0.4175, 0.3665, 0.7415], ["N", "2i", 0.0329, 0.2301, 0.7285], ["N", "2i", 0.2249, 0.0766, 0.1059], ["H", "2i", 0.0098, 0.1808, 0.6182], ["H", "2i", 0.0882, 0.6165, 0.2828], ["H", "2i", 0.1663, 0.1346, 0.2215], ["H", "2i", 0.1848, 0.2639, 0.6987], ["H", "2i", 0.2955, 0.1933, 0.9979], ["H", "2i", 0.3503, 0.9255, 0.1616]]}}, "notes_on_the_results": {"notes": ["DFT reaches this structure both by itself and after a learned potential has taken the relaxation's first steps. No distortion of lower symmetry was looked for, except any that an order of spins or orbitals brings, so the crystal may be unstable against one.", "The lowest orders that were compared lie within 1 meV per magnetic atom of each other, so in this method the crystal would order only below about 10 K, if at all, unless other pairs of spins couple more strongly.", "Through its 2 O and 4 N, Cu shares corners with 2 Re. Through its 4 O, Re shares a corner with 1 Cu.", "The strongest bonds, judged by their lengths, form separate CuRe₂O₈N₄H₁₂ groups, and the shortest contact between those is O–H at 2.04 Å. Between atoms other than H it is O–O at 2.87 Å.", "The formation energy is relative to Cu's fitted energy, hcp Re, O₂'s fitted energy, N₂ molecules and H₂ molecules.", "The lowest calculated mixture of competing phases rests on the fitted energy of Cu, with which that metal's compounds are usually off by 0.1 eV for each of its atoms, and seldom by over 0.3. Alloys and other metal-rich compounds of Cu are left out in r²SCAN+U+rVV10, and one of them might lower the mixture.", "The magnetic order is undecided, since the lowest states are too close to rank with confidence.", "The gap depends on the order: in r²SCAN+U+rVV10 and on the same k-points, another state, with opposed spins and no net moment, has a gap that is 0.13 eV wider.", "Occupations of the d shells' natural orbitals, out of 1 for each spin, with U = 3 eV on Cu: Cu, majority 1.00 × 3, 0.99 × 2 and minority 1.00 × 3, 0.98, 0.39.", "The electrons with a U may settle in several states, and this is the lowest that a search found in this cell.", "The band gap runs from the top of the valence bands at the zone-boundary point k = (0, 0, 0.5) in the majority spin to the bottom of the conduction bands at a point near k = (0.32, 0.34, 0.32) in the other. The least direct gap within one spin lies at the zone-boundary point k = (0, 0.5, 0). Here k is in the reciprocal axes of the conventional cell."]}, "run_times": {"relaxation_and_ground_state": ["The learned potential PET-MAD, first guess at the structure, which DFT may not use (27 atoms): 25 s on 4 vCPUs (AMD EPYC).", "r²SCAN+U+rVV10 single point, 20 runs: from 7 s (27 atoms, 36 k-points, light settings) to 17 s (54 atoms, 24 k-points, spin-polarised, light settings) on 16 vCPUs (AMD EPYC), summing to 3.7 min.", "r²SCAN+U+rVV10 search for the lowest filling of the orbitals (27 atoms, 12 k-points, spin-polarised, light settings): 13 s on 16 vCPUs (AMD EPYC).", "r²SCAN+U+rVV10 search for the lowest filling of the orbitals, 2 runs (27 atoms, 12 k-points, spin-polarised, light settings): 26 to 30 s each on 4 vCPUs (AMD EPYC).", "r²SCAN+U+rVV10 relaxation, 5 runs (spin-polarised): from 19 s (27 atoms, 36 k-points, 6 steps) to 50 s (54 atoms, 90 k-points, 2 steps) on 16 vCPUs (AMD EPYC), summing to 2.6 min.", "r²SCAN+U+rVV10 single point with band energies, 4 runs (27 atoms, spin-polarised): from 11 s (3×3×3 k-mesh, bands at 18 k-points) to 37 s (180 k-points, bands at 157 k-points) on 16 vCPUs (AMD EPYC), summing to 1.9 min.", "r²SCAN+U+rVV10+SOC single point with band energies (27 atoms, 3×3×3 k-mesh, bands at 18 k-points): 26 s on 16 vCPUs (AMD EPYC).", "Together these used 2.5 vCPU-hours."]}}